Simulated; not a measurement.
{"formula": "CoO", "space_group": "R-3m", "property": "relaxed structure and ground state", "method": {"name": "rev-vdW-DF2", "program": "VASP 6.6.1", "in_general": "The crystal is relaxed with density functional theory in VASP, a plane-wave PAW code, using rev-vdW-DF2, a nonlocal van der Waals functional, with spin. DFT starts from a learned potential's guess (PET-MAD or PET-OMat) where that lies near the starting structure, and from the starting structure too where the guess goes far. A few collinear magnetic orders are tried wherever a moment survives, and the relaxation keeps the starting symmetry unless such an order lowers it. All this is at 0 K, for perfectly ordered crystals, without zero-point energy, spin–orbit coupling or a Hubbard U. VASP gives the energies, forces and stresses, and our own optimiser moves the atoms and the cell, with the stress corrected for the finite cutoff.", "caveats": ["This functional's exchange is a GGA's, which makes a magnetic insulator's gap far too narrow, or closes it. In our test rev-vdW-DF2 gave NiCl₂ 1.0 eV, where HSE06 gave 4.2.", "The ground state's runs didn't search the filling of the open d or f shell, so a state of lower energy, perhaps with a gap, may have been missed."]}, "notes": ["This functional's exchange is a GGA's, which makes a magnetic insulator's gap far too narrow, or closes it. In our test rev-vdW-DF2 gave NiCl₂ 1.0 eV, where HSE06 gave 4.2."], "values": {"volume_Å3_per_atom": 9.02, "density_g_per_cm3": 6.9, "formation_energy_eV_per_atom": -0.743, "band_gap_eV": 0.0, "magnetic_order": "antiferromagnetic", "net_spin_moment_μB_per_formula_unit": 0.0, "largest_atomic_spin_moment_μB": 2.31}, "structure": {"cell": {"a": 2.795, "c": 7.999}, "sites": [["Co", "3a", 0, 0, 0], ["O", "3b", 0, 0, 0.5]], "relaxed_in": "rev-vdW-DF2", "starting_structure": "a measured one from the Crystallography Open Database", "before_relaxation": {"space_group": "Fm-3m", "cell": {"a": 4.263}, "sites": [["Co", "4a", 0, 0, 0], ["O", "4b", 0.5, 0.5, 0.5]]}}, "measured": ["The calculation began from the structure of COD 1533087 (Sasaki et al., Proceedings of the Japan Academy Series B, 1979, doi:10.2183/pjab.55.43)."], "notes_on_the_results": {"notes": ["Relaxed CoO: space group R-3m, 2 atoms in the primitive cell, 9.02 Å³ per atom, 6.90 g/cm³", "The crystal began in space group Fm-3m with 2 atoms in the primitive cell, and lost some of that symmetry.", "Neighbours: Co has 6 O at 2.09 Å and 6 Co at 2.79 Å [CoO₆ octahedron, angles 84 to 96°]. O has 6 Co at 2.09 Å.", "Formation energy: −0.743 eV per atom, from ferromagnetic hcp Co (space group P6_3/mmc) and O₂ molecules.", "Magnetism: antiferromagnetic, with no net moment. Spins are parallel out to 2.79 Å, and opposed in all of the Co–Co pairs at 3.12 Å and in all at 4.19 Å. The spins form alternating (001) layers, 2.7 Å apart. In the usual cubic axes of the undistorted crystal, they are (111) layers. The pairs that O bridges at over 140° are Co–O–Co at 4.19 Å (180°), all opposed. The moments within atomic spheres, whose radii are about 0.4 of each atom's shortest bond and so grow with it, are Co ±2.31 μB.", "This is the lowest state found from 15 collinear starts. On the structure to which parallel spins first relaxed, rougher runs with fewer k-points give the states these energies in meV per Co, by the share of Co–Co pairs that are opposed: this order (half at 2.98 Å and all at 4.21 Å), −150; 1/4 at 2.98 Å and half at 4.21 Å, −94; 1/3 at 2.98 Å and 1/3 at 4.21 Å, −19.3; parallel, 0. With each relaxed and with the full k-points, this state lies 228 meV per Co below parallel spins. The list leaves out further states, from +6.9 up.", "Parallel spins gain 20 meV per Co on leaving the crystal's symmetry, under which the electrons share a degenerate level's orbitals equally. That comes from filling some of those orbitals rather than others, together with the distortion, and mostly from the filling if the atoms hardly move. The comparison of the orders allows for it.", "Band gap (rev-vdW-DF2): none, so it is a metal. The density of states at the Fermi level, averaged over about 0.1 eV, is 0.90 per eV per atom."]}, "run_times": {"this_calculation": ["VASP, rev-vdW-DF2 single point, 21 runs (light settings): from 12 s (2 atoms, 6×6×6 k-mesh, spin-polarised) to 52 s (8 atoms, 216 k-points, spin-polarised) on 16 vCPUs, summing to 9.4 min.", "The learned potential PET-OMat, finite-difference Hessian to precondition DFT's relaxation, 7 runs: from 6 s to 9 s (both of those: 4 atoms) on 4 vCPUs (AMD EPYC), summing to 55 s.", "VASP, rev-vdW-DF2 relaxation, 7 runs (spin-polarised): from 64 s (2 atoms, 13×13×13 k-mesh, 3 steps) to 6.1 min (4 atoms, 3,200 k-points, 3 steps) on 16 vCPUs, summing to 21 min.", "VASP, rev-vdW-DF2 single point with band energies (4 atoms, 3,200 k-points, bands at 319 k-points, spin-polarised): 2.1 min on 16 vCPUs (AMD EPYC).", "Together these used 8.7 vCPU-hours."]}}